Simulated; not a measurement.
{"formula": "Ba2NbO3N", "space_group": "Cmcm", "property": "large polarons", "method": {"name": "r²SCAN, by Fröhlich's model and Feynman's solution of it, from the band masses, the Born charges and the vibrations at Γ", "program": "dft", "known_error": "In our tests on six simple semiconductors and halides, the electrons' coupling lay within 20% of the value that follows from measurements in five (listed by Devreese, arXiv:cond-mat/0004497) and was half of it in CuCl (whose measured phonon we took from memory), and holes, edges of d or f bands and compounds of Pb, Bi or Po weren't tested."}, "notes": ["Masses are in electron masses, at the polar phonons' energy from each band edge, and α is the Fröhlich coupling. The model leaves out short-range forces, which can trap a carrier whatever its α.", "Here k is in the reciprocal vectors of the cell that is given."], "caution": "Some of these results are doubtful; see the notes after them.", "structure": {"cell": {"a": 13.376, "b": 5.87, "c": 5.829}, "sites": [["Ba", "8g", 0.1449, 0.2356, 0.25], ["Nb", "4c", 0, 0.7291, 0.25], ["O", "4a", 0, 0, 0], ["O", "8g", 0.151, 0.7602, 0.25], ["N", "4b", 0, 0.5, 0]], "relaxed_in": "r²SCAN", "starting_structure": "a calculated one from the Open Quantum Materials Database"}, "values": {"electron_frohlich_coupling": null, "electron_polaron_binding_meV": null, "electron_polaron_mass_m_e": null, "hole_frohlich_coupling": null, "hole_polaron_binding_meV": null, "hole_polaron_mass_m_e": null, "mean_longitudinal_polar_phonon_meV": null}, "ground_state": {"method": "r²SCAN", "program": "dft", "energy_above_hull_meV_per_atom": 0, "magnetic_order": "none"}, "notes_on_the_results": {"notes": ["A vibration at Γ is imaginary, at 194i cm⁻¹, so the crystal would distort. That vibration's kinetic energy is 42% Nb, 39% O and 19% N.", "ε∞ is 5.92. What follows is for the undistorted crystal, and leaves out any vibration that stays imaginary with the long wave's own field. By the others, 1/ε∞ − 1/ε₀, as a mean over directions, is 0.212. The longitudinal polar modes that screen most lie between 3 and 90 meV. One mean stands for them only roughly. Of all this, only ε∞ counts as a value.", "Electrons, at Γ: the conductivity mass is 0.32, and α uses ⟨√m⟩² = 0.44. Summed over the polar modes, α is 3.35, and with a mean phonon of 34 meV the length √(ħ/2mω) is 16.0 Å. The polaron is bound by 120 meV, and its mass is 1.9. With the band's anisotropy, the coupling is taken to add to the polaron's mass as α = 5.75 would in a round band. By direction and band, the masses run from about 0.16 to 6.0 or more, so one mass stands for them only roughly. The polaron's mass is unsure, since at so strong a coupling it rises steeply with any error in α, and the carrier may trap itself. At 0.47 Å⁻¹ from this edge the band is still within 0.02 eV of it, where even the heaviest fitted mass would put it 0.14 eV away. So the band is flatter along that way than the model takes it to be, or has another valley there, and these carriers' values are rough. None of these numbers for the electrons counts as a value, since the crystal would distort.", "Holes, at Γ: the conductivity mass is 0.50, and α uses ⟨√m⟩² = 0.72. Summed over the polar modes, α is 4.15, and with a mean phonon of 35 meV the length √(ħ/2mω) is 12.2 Å. The polaron is bound by 156 meV, and its mass is 11. With the band's anisotropy, the coupling is taken to add to the polaron's mass as α = 7.48 would in a round band. By direction and band, the masses run from about 0.22 to 9.0 or more, so one mass stands for them only roughly. The polaron's mass is unsure, since at so strong a coupling it rises steeply with any error in α, and the carrier may trap itself. None of these numbers for the holes counts as a value, since the crystal would distort, and since in r²SCAN another valley at a point near k = (0.99, 0, 0), or a flat stretch of the band, lies within 0.05 eV of their edge, and the model leaves that out.", "With so narrow a calculated gap, ε∞ and a light band's mass can be far off, and the polarons' values with them.", "The remaining notes are on the crystal's structure and ground state.", "At its size, the gap in r²SCAN is typically 20 to 40% too narrow, by our tests, and can be under half the real one."]}, "run_times": {"this_property": ["r²SCAN DFPT Γ-point phonons, permittivity and Born charges with their ground state (14 atoms, 120 k-points, 675-point k-mesh for the density and further k-points of its own for the field's response): 2.6 min on 16 vCPUs (AMD EPYC).", "r²SCAN single point with band energies (14 atoms, 120 k-points, bands at 56 k-points): 8 s on 16 vCPUs (AMD EPYC).", "r²SCAN single point with band energies, 2 runs (14 atoms, 120 k-points, bands at 4 k-points): 12 s each on 4 vCPUs (AMD EPYC).", "Together these used 45 vCPU-minutes."]}}